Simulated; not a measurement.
{"formula": "Co2Fe3Cr(PO4)6", "space_group": "R3", "property": "electric field gradients and quadrupole couplings", "method": {"name": "r²SCAN+U (U = 2.3 eV on Co, 2.5 eV on Fe and 1 eV on Cr)", "program": "dft", "known_error": "In our tests on 74 crystals, none a known magnet or with a U, 83 quadrupole couplings lay typically 10% from the measured ones, but small ones can be far off, and in four salts with nearly degenerate d orbitals Fe's Mössbauer splittings were mostly 1.6 to 3 times too large."}, "notes": ["The gradients are for atoms at rest. Vzz is the tensor's principal value of largest size. A coupling is the size of eQVzz/h, for the isotope's tabulated quadrupole moment Q (Stone, IAEA, INDC(NDS)-0833, 2021). A site's number counts its element's sites in the structure's order.", "The remaining notes are on the crystal's structure and ground state.", "In our tests on oxides, the gap in r²SCAN with a U missed measured ones by 0.5 eV on average, and was about as often too wide as too narrow.", "r²SCAN+U can choose the wrong magnetic order, or give one to a crystal that really has none."], "caution": "Some of these results are doubtful; see the notes after them.", "structure": {"cell": {"a": 8.524, "c": 20.438}, "sites": [["Co", "3a", 0, 0, -0.0011], ["Co", "3a", 0, 0, 0.4995], ["Fe", "3a", 0, 0, 0.1422], ["Fe", "3a", 0, 0, 0.3543], ["Fe", "3a", 0, 0, 0.6417], ["Cr", "3a", 0, 0, 0.8551], ["P", "9b", 0.0393, 0.6698, 0.914], ["P", "9b", 0.0411, 0.3726, 0.4147], ["O", "9b", -0.0081, 0.7964, 0.3097], ["O", "9b", 0.0083, 0.1903, 0.81], ["O", "9b", 0.0106, 0.8377, 0.9194], ["O", "9b", 0.0246, 0.1867, 0.4265], ["O", "9b", 0.1444, 0.6827, 0.8529], ["O", "9b", 0.1459, 0.4643, 0.3539], ["O", "9b", 0.1649, 0.6816, 0.2396], ["O", "9b", 0.1662, 0.4811, 0.7405]], "relaxed_in": "r²SCAN+U (U = 2.3 eV on Co, 2.5 eV on Fe and 1 eV on Cr)", "starting_structure": "a calculated one from the Materials Project"}, "values": {"sites": {"Co1": {"Vzz_1e21_V_per_m2": -7.61, "asymmetry": 0.88, "Vzz_axis": "at 61° to its shortest bond (to O)", "isotope": "59Co", "quadrupole_coupling_size_MHz": 77.3, "highest_NQR_line_MHz": 15.2}, "Co2": {"Vzz_1e21_V_per_m2": -8.38, "asymmetry": 0.79, "Vzz_axis": "at 60° to its shortest bond (to O)", "isotope": "59Co", "quadrupole_coupling_size_MHz": 85.1, "highest_NQR_line_MHz": 17.0}, "Fe1": {"Vzz_1e21_V_per_m2": 1.65, "asymmetry": 0.16}, "Fe2": {"Vzz_1e21_V_per_m2": 1.34, "asymmetry": 0.21}, "Fe3": {"Vzz_1e21_V_per_m2": 1.14, "asymmetry": 0.2}, "Cr": {"Vzz_1e21_V_per_m2": -6.23, "asymmetry": 0.09, "isotope": "53Cr", "quadrupole_coupling_size_MHz": 22.6, "highest_NQR_line_MHz": 11.3}, "P1": {"Vzz_1e21_V_per_m2": 2.17, "asymmetry": 0.33}, "P2": {"Vzz_1e21_V_per_m2": 2.94, "asymmetry": 0.49}, "O1": {"Vzz_1e21_V_per_m2": 10.4, "asymmetry": 0.13, "isotope": "17O", "quadrupole_coupling_size_MHz": 6.41, "highest_NQR_line_MHz": 1.92}, "O2": {"Vzz_1e21_V_per_m2": 10.3, "asymmetry": 0.48, "isotope": "17O", "quadrupole_coupling_size_MHz": 6.37, "highest_NQR_line_MHz": 1.84}, "O3": {"Vzz_1e21_V_per_m2": 8.92, "asymmetry": 0.88, "isotope": "17O", "quadrupole_coupling_size_MHz": 5.52, "highest_NQR_line_MHz": 1.49}, "O4": {"Vzz_1e21_V_per_m2": 9.2, "asymmetry": 0.73, "isotope": "17O", "quadrupole_coupling_size_MHz": 5.7, "highest_NQR_line_MHz": 1.57}, "O5": {"Vzz_1e21_V_per_m2": 9.55, "asymmetry": 0.16, "isotope": "17O", "quadrupole_coupling_size_MHz": 5.91, "highest_NQR_line_MHz": 1.76}, "O6": {"Vzz_1e21_V_per_m2": 9.82, "asymmetry": 0.21, "isotope": "17O", "quadrupole_coupling_size_MHz": 6.08, "highest_NQR_line_MHz": 1.81}, "O7": {"Vzz_1e21_V_per_m2": 9.37, "asymmetry": 0.47, "isotope": "17O", "quadrupole_coupling_size_MHz": 5.8, "highest_NQR_line_MHz": 1.67}, "O8": {"Vzz_1e21_V_per_m2": 9.75, "asymmetry": 0.64, "isotope": "17O", "quadrupole_coupling_size_MHz": 6.03, "highest_NQR_line_MHz": 1.69}}}, "ground_state": {"method": "r²SCAN+U", "program": "dft", "energy_above_hull_meV_per_atom": 41, "magnetic_order": "ferrimagnetic"}, "notes_on_the_results": {"notes": ["By Löwdin's projections, Co1's d orbitals hold 7.17 electrons, and dxy + dx²−y² − (dxz + dyz)/2 − dz² is −0.21, with z along the axis of Vzz; Co2's d orbitals hold 7.14 electrons, and dxy + dx²−y² − (dxz + dyz)/2 − dz² is −0.25, with z along the axis of Vzz. These counts move charge from anions to cations, so they compare only between sites with like neighbours, and to about 0.03 electron. A positive imbalance makes Vzz more positive, but uneven p orbitals, which aren't counted, often outweigh it.", "The gradients are those of the magnetic state, whose order, uneven filling of the orbitals or slight distortion can give a site a gradient or an asymmetry that the structure's symmetry forbids. Where it makes a site's atoms differ, the largest is given. Vzz runs from +1.97 to +2.17 at P1 and from +2.79 to +2.94 at P2. An NQR line leaves out the hyperfine field of that order, which would split it.", "Where the asymmetry is near 1, Vzz's sign and axis say little.", "The remaining notes are on the crystal's structure and ground state.", "The electrons with a U may settle in several states, and this is the lowest that a search found in this cell."]}, "run_times": {"this_property": ["r²SCAN+U single point with electric field gradients (36 atoms, 144 k-points, spin-polarised): 6.0 min on 16 vCPUs (AMD EPYC).", "r²SCAN+U single point (36 atoms, 144 k-points, spin-polarised): 7.2 min on 16 vCPUs (AMD EPYC).", "Together these used 3.5 vCPU-hours."]}}